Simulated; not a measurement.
{"formula": "Ca2MgBi2", "space_group": "Cmc2_1", "property": "refractive index and optical absorption", "method": {"name": "r²SCAN+rVV10 by independent particles, moved to HSE06's gap, without excitons, local fields, phonons or spin–orbit coupling", "program": "dft", "known_error": "In our test on PbTe, whose gap spin–orbit coupling nearly closes, this method falsely made it a solar cell of 28% efficiency."}, "notes": ["If p, d or f levels of Bi form a band edge, spin–orbit coupling mixes them, which can brighten a weak or forbidden transition, though not one that parity forbids, and can shrink the spread between polarisations.", "The onsets share the error of HSE06's gap. In our tests on 56 compounds of Tl, Pb or Bi, HSE06 without spin–orbit coupling missed the measured gap by 0.5 eV on average, and was usually too wide.", "Coordinates of k are in the reciprocal axes of the conventional cell.", "The remaining notes are on the crystal's structure and ground state.", "The ground state's two gaps alone don't show whether spin–orbit coupling has inverted the bands.", "Without spin–orbit coupling, the gap in r²SCAN+rVV10 of a compound of Pb, Bi or Po can be far wider than the real one, as it is in PbTe and Bi₂Te₃.", "With spin–orbit coupling a gap in r²SCAN+rVV10 is usually too narrow, unless the bands are inverted, so it needn't be nearer the real one than the gap without."], "caution": "Some of these results are doubtful; see the notes after them.", "structure": {"cell": {"a": 4.726, "b": 17.624, "c": 7.444}, "sites": [["Ca", "4a", 0, 0.023, 0], ["Ca", "4a", 0, 0.1982, 0.3198], ["Mg", "4a", 0, 0.401, 0.1697], ["Bi", "4a", 0, 0.178, 0.7752], ["Bi", "4a", 0, 0.433, 0.7798]], "relaxed_in": "r²SCAN+rVV10", "starting_structure": "a calculated one from the Open Quantum Materials Database"}, "values": {"refractive_index_at_long_wavelengths": 3.36, "electronic_permittivity": 11.3, "refractive_index_at_589_nm": 4.4, "refractive_index_at_589_nm_by_polarisation": {"along a": 4.38, "along b": 4.66, "along c": 4.16}, "birefringence_at_long_wavelengths": 0.089, "birefringence_at_589_nm": 0.495, "abbe_number": null, "onset_of_direct_absorption_at_1_per_μm_eV": 1.31, "onset_above_band_gap_eV": 0.57, "onset_of_direct_absorption_at_10_per_μm_eV": 2.08, "direct_absorption_at_589_nm_per_μm": 11, "efficiency_of_an_ideal_solar_cell_0.5_μm_thick_by_direct_absorption_percent": 15.8}, "ground_state": {"method": "r²SCAN+rVV10", "program": "dft", "energy_above_hull_meV_per_atom": 0, "magnetic_order": "none"}, "notes_on_the_results": {"notes": ["Spin–orbit coupling takes much of HSE06's gap, so this spectrum, which lacks it, may be far from the real one.", "Every transition is moved up by 0.08 eV, which makes the least direct gap 1.02 eV, as in HSE06. The band gap in HSE06 is 0.73 eV, and without phonons nothing is absorbed between the two.", "The transition across r²SCAN+rVV10's least direct gap, at a point near k = (0, 0.5, 0), is weak: its Kane energy 2|p|²/m is 0.10 eV, as a mean over polarisations (0.00 along a, 0.08 along b and 0.23 along c). The first transition at that point whose mean Kane energy is 1 eV or more lies 0.89 eV higher.", "Some polarisation reaches 1 per μm at 1.15 eV, and at 1.48 eV all of them do, a spread of 0.33 eV. By axis, it is first reached at 1.48 eV along a, 1.36 eV along b and 1.15 eV along c.", "Up to 8 eV, the mean ε₂, smoothed, has a peak of 21 at 3.2 eV.", "Light of 589 nm lies above the direct gap, so the index there is the real part of a complex one, which we haven't tested and which can change fast with the wavelength. The mean index rises by 0.7004 from 656 to 486 nm, for an Abbe number of 4.9, which doesn't count, since the crystal absorbs at or near those wavelengths.", "Sunlight (AM1.5G) offers 58.7 mA/cm² above the band gap of 0.73 eV, of which a film 500 nm thick on a mirror, with no reflection at its front, absorbs 38.5 by direct transitions. With only the radiative loss of a perfect absorber with that gap, a film's efficiency would be 15.8%.", "Spin–orbit coupling, which is left out, narrows the least direct gap by 0.51 eV, and may move the onsets by as much. A solar cell's efficiency could be far from this one.", "Spin–orbit coupling may invert these bands, which would make this spectrum's edge false."]}, "run_times": {"this_property": ["HSE06 single point with band energies (10 atoms, 48 k-points, bands at 2 k-points): 40 s on 16 vCPUs (AMD EPYC).", "r²SCAN+rVV10 single point with independent-particle optics, 2 runs (10 atoms, 144 k-points): 64 s (1 k-point for the optics, 37 empty bands) and 14 min (75 empty bands) on 4 vCPUs (AMD EPYC).", "Together these used 72 vCPU-minutes."]}}